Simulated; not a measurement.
{"material": "amorphous Ta₆₁Ti₃₉ oxide", "family": "optical oxide films and glasses", "design": {"base": "Ti", "second": "Ta", "second_percent": 61, "third": null, "third_percent": 0, "fourth": null, "fourth_percent": 0}, "nominal_atomic_percent": {"O": 69.74, "Ta": 18.46, "Ti": 11.8}, "method": "One cell of this glass, which learned potentials quenched from the melt and DFT then relaxed. One cell's values scatter about the glass's. Springs kept the hot anions from pairing. So fast a quench leaves more disorder than a real glass has, and the composition may really crystallise or unmix. VASP then calculated the cells in r²SCAN+rVV10 at one k-point, without spin. A cell counts as relaxed if no force is over 0.15 eV/Å. A learned potential proposes how the ions follow a strain or a field, and directions in which it slides are pinned. That can leave one cell's modulus a fifth too high. The moduli are Voigt's averages, an upper bound. Neighbours are counted within 1.32 times the cation's usual distance to its three nearest anions, and their means are over the cations. The mean bond length averages each kind of bond's median. The formation energy is from the elements' crystals and molecules, whose runs had their own cutoff and k-meshes, with no correction. The electrons' responses are plain r²SCAN's. The spectrum is of independent electrons on a finer mesh, with the empty bands raised by HSE06's shift. Tauc's line is fitted where α is 30,000 to 200,000 per cm, and no gap is given where it ends well below the cells' lowest transitions. The index is at 633 nm, from ε∞ in a finite field, with that spectrum's dispersion.", "check_against_measurements": {"summary": "Against measurements on dense films and bulk glasses of oxides and oxynitrides, this method's mean error, and its root-mean-square error in a change, were: density 1% low and 5% (45 cases); Young's modulus 18% low and 21% (29 cases); index 1% high and 3% (34 cases); dielectric constant κ 3% low and 37% (76 cases); Tauc gap 13% low and 23% (31 cases, and 1 with no value). Over amorphous materials of all sorts, they were 1% high and 2% for 50 bond lengths, and 1% high and 13% for 53 coordination numbers. No formation energy or thermal conductivity was compared.", "properties": {"density": {"bar": "met", "least_change_taken_as_resolved": "12%"}, "Young's modulus": {"bar": "missed, with an error in a change of 21% (23% among films), against a bar of 11% and 64% for predicting no change", "least_change_taken_as_resolved": "26%"}, "refractive index": {"bar": "missed, with an error in a change of 4.1% among films, against a bar of 3.5% and 19% for predicting no change", "least_change_taken_as_resolved": "7%"}, "dielectric constant κ": {"bar": "missed, with an error in a change of 37% (45% among films), against a bar of 15% and 90% for predicting no change", "least_change_taken_as_resolved": "57%"}, "Tauc gap": {"bar": "missed, with an error in a change of 23%, against a bar of 9% and 39% for predicting no change", "least_change_taken_as_resolved": "26%"}, "mean bond length": {"bar": "missed, with an error in a change of 2.7% among films, against a bar of 2% and 22% for predicting no change", "least_change_taken_as_resolved": "4%"}, "mean coordination number": {"bar": "missed, with an error in a change of 13% (15% among films), against a bar of 10% and 69% for predicting no change", "least_change_taken_as_resolved": "17%"}}}, "atoms_in_the_cell": {"O": 69, "Ta": 18, "Ti": 12}, "density_g_per_cm3": 6.317, "youngs_modulus_gpa": 106.797, "mean_coordination": 5.533, "mean_bond_length_angstrom": 1.938, "formation_energy_ev_per_atom": -3.125, "static_dielectric_constant": 22.822, "refractive_index": 2.204, "tauc_gap_ev": 4.348, "bulk_modulus_gpa": 87.965, "shear_modulus_gpa": 41.15, "electronic_dielectric_constant": 4.629, "hse06_gap_between_levels_at_gamma_ev": 4.293, "failures": [], "structure_from_the_learned_potential": {"cubic_cell_side_angstrom": 10.956, "positions_angstrom": {"O": [[6.806, 1.057, 6.825], [0.476, 2.243, 8.547], [8.74, 4.663, 1.291], [3.677, 6.84, 1.645], [6.832, 4.457, 6.346], [3.023, 1.01, 7.398], [5.84, 1.598, 2.585], [3.18, 4.107, 1.348], [8.516, 9.284, 0.11], [8.538, 10.775, 8.635], [6.629, 5.844, 1.65], [7.802, 5.194, 4.363], [1.509, 8.569, 0.287], [9.067, 2.015, 10.076], [0.174, 0.387, 6.764], [5.238, 10.746, 8.153], [7.475, 7.146, 6.745], [8.736, 9.946, 6.129], [6.292, 8.969, 1.84], [5.294, 4.167, 3.04], [3.343, 3.854, 4.559], [6.908, 8.812, 8.681], [9.659, 5.707, 6.209], [10.559, 3.432, 5.286], [1.66, 6.461, 7.298], [6.589, 7.437, 3.975], [8.693, 4.722, 9.702], [4.793, 8.993, 10.373], [5.041, 2.979, 7.913], [3.539, 8.474, 7.871], [9.954, 5.099, 3.327], [4.766, 1.589, 5.27], [9.005, 3.254, 7.442], [3.089, 1.743, 2.75], [10.59, 8.266, 4.511], [1.513, 1.515, 0.783], [4.954, 6.132, 6.154], [1.837, 3.647, 6.796], [6.12, 9.481, 5.75], [6.852, 3.127, 0.238], [10.287, 0.176, 3.992], [1.501, 1.808, 4.865], [10.624, 10.737, 10.852], [1.162, 3.474, 2.947], [2.125, 6.05, 10.194], [8.243, 2.426, 4.453], [0.029, 3.736, 10.926], [0.01, 8.487, 7.013], [0.151, 5.023, 8.542], [1.659, 10.508, 2.391], [1.594, 10.042, 5.042], [0.615, 5.853, 1.599], [6.7, 0.014, 10.658], [9.407, 7.205, 8.735], [2.669, 3.395, 9.59], [7.169, 7.06, 10.539], [1.572, 7.839, 2.753], [4.328, 9.721, 3.555], [10.244, 2.144, 2.384], [4.538, 1.668, 0.181], [1.099, 5.784, 4.621], [3.096, 7.785, 5.117], [6.529, 5.474, 8.796], [5.157, 4.95, 10.806], [2.618, 10.727, 9.999], [7.557, 10.55, 3.7], [3.745, 5.498, 8.073], [9.235, 7.331, 2.519], [8.191, 0.936, 1.443]], "Ta": [[10.649, 6.632, 7.443], [7.212, 10.272, 7.235], [4.49, 2.519, 3.688], [10.953, 6.851, 3.386], [2.558, 9.076, 3.866], [8.819, 3.884, 5.693], [2.96, 2.595, 0.28], [4.719, 5.288, 1.606], [10.579, 3.996, 1.744], [10.608, 9.869, 5.758], [1.499, 3.961, 4.924], [7.193, 4.963, 10.79], [8.765, 1.036, 3.297], [8.759, 0.14, 10.439], [1.391, 10.454, 0.448], [6.171, 9.28, 3.859], [10.002, 3.335, 9.144], [6.659, 8.899, 0.048]], "Ti": [[7.602, 7.13, 8.596], [3.949, 9.813, 9.05], [2.107, 4.947, 8.728], [1.975, 6.893, 0.819], [6.329, 1.521, 0.85], [1.428, 1.724, 7.048], [5.44, 4.701, 7.571], [8.22, 5.889, 2.708], [1.17, 1.469, 3.141], [4.9, 1.387, 7.097], [6.651, 6.251, 5.469], [3.353, 7.057, 6.822]]}}, "structure_relaxed_by_dft": {"cubic_cell_side_angstrom": 10.906, "positions_angstrom": {"O": [[6.805, 1.021, 6.762], [0.493, 2.2, 8.543], [8.756, 4.856, 1.254], [3.724, 6.751, 1.48], [6.775, 4.483, 6.289], [3.046, 0.86, 7.568], [5.92, 1.488, 2.65], [3.115, 3.986, 1.24], [8.393, 9.18, 0.067], [8.552, 10.626, 8.528], [6.555, 5.794, 1.656], [7.729, 5.167, 4.31], [1.699, 8.599, 0.144], [8.957, 1.95, 9.971], [0.134, 0.432, 6.782], [5.261, 10.664, 8.089], [7.465, 7.169, 6.703], [8.731, 9.857, 6.015], [6.149, 8.975, 1.774], [5.258, 4.03, 2.955], [3.39, 3.787, 4.561], [6.834, 8.764, 8.627], [9.605, 5.73, 6.159], [10.541, 3.458, 5.279], [1.648, 6.395, 7.276], [6.594, 7.383, 3.892], [8.661, 4.688, 9.653], [4.655, 9.15, 10.228], [5.026, 2.962, 7.847], [3.348, 8.586, 7.874], [9.888, 5.126, 3.337], [4.669, 1.456, 5.261], [8.944, 3.242, 7.376], [3.08, 1.685, 2.691], [0.16, 8.412, 4.375], [1.336, 1.531, 0.978], [4.918, 6.19, 6.155], [1.908, 3.577, 6.819], [6.065, 9.387, 5.695], [6.954, 3.134, 0.398], [10.263, 0.23, 3.976], [1.497, 1.829, 4.855], [10.591, 10.608, 10.767], [1.157, 3.487, 2.958], [2.058, 5.939, 10.136], [8.167, 2.408, 4.456], [10.878, 3.671, 10.87], [10.904, 8.443, 6.954], [0.135, 4.937, 8.464], [1.546, 10.418, 2.466], [1.714, 10.181, 5.19], [0.613, 5.84, 1.584], [6.678, 0.052, 10.547], [9.369, 7.163, 8.747], [2.656, 3.289, 9.555], [7.007, 7.041, 10.474], [1.684, 7.741, 2.606], [4.195, 9.578, 3.566], [10.111, 2.226, 2.449], [4.62, 1.716, 0.254], [1.133, 5.751, 4.597], [2.97, 7.731, 5.176], [6.54, 5.438, 8.723], [5.173, 4.809, 10.678], [2.661, 0.173, 10.181], [7.515, 10.433, 3.676], [3.737, 5.505, 8.093], [9.248, 7.422, 2.692], [8.226, 0.834, 1.421]], "Ta": [[10.598, 6.595, 7.432], [7.201, 10.155, 7.144], [4.475, 2.405, 3.656], [0.101, 6.81, 3.331], [2.393, 9.04, 3.937], [8.779, 3.881, 5.62], [2.904, 2.394, 0.26], [4.663, 5.133, 1.518], [10.528, 4.031, 1.733], [10.633, 9.869, 5.728], [1.547, 3.923, 4.925], [7.166, 4.963, 10.76], [8.67, 1.007, 3.288], [8.739, 0.055, 10.336], [1.383, 10.429, 0.524], [6.075, 9.206, 3.786], [9.905, 3.298, 9.092], [6.494, 8.907, 10.868]], "Ti": [[7.569, 7.094, 8.557], [3.781, 10.02, 8.923], [2.092, 4.828, 8.66], [2.025, 6.89, 0.75], [6.376, 1.508, 0.88], [1.474, 1.678, 7.107], [5.387, 4.698, 7.543], [8.161, 5.982, 2.727], [1.054, 1.478, 3.135], [4.933, 1.349, 7.06], [6.606, 6.252, 5.453], [3.31, 7.1, 6.866]]}}, "run_times": ["melt and quench on the learned potential PET-MAD-S 1.6, 6 runs (96 to 99 atoms): 4,000 to 5,630 s each on 4 vCPUs (Intel Xeon).", "r²SCAN+rVV10 relaxation in VASP, 6 runs (96 to 99 atoms): 530 to 2,783 s each on 16 vCPUs (AMD EPYC).", "r²SCAN response to a field in VASP, 4 runs (96 to 99 atoms): 1,227 to 3,271 s each on 16 vCPUs (AMD EPYC, Intel Xeon).", "r²SCAN+rVV10 force constants in VASP, 4 runs (96 to 99 atoms): 537 to 1,037 s each on 16 vCPUs (AMD EPYC, Intel Xeon).", "r²SCAN+rVV10 elastic constants in VASP, 6 runs (96 to 99 atoms): 949 to 2,565 s each on 16 vCPUs (AMD EPYC, Intel Xeon).", "HSE06 levels in VASP, 4 runs (96 to 99 atoms): 167 to 319 s each on 16 vCPUs (AMD EPYC, Intel Xeon).", "r²SCAN optical spectrum in VASP, 4 runs (96 to 99 atoms): 549 to 1,067 s each on 16 vCPUs (AMD EPYC)."]}